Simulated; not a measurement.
{"formula": "C4H10N4O6", "space_group": "P2_1/c", "property": "Bader charges", "method": {"name": "r²SCAN+rVV10, with Bader's analysis of the density", "program": "our DFT code", "known_error": "In our tests on over 100 crystals, our DFT code's and VASP's mean charges of an element differed by 0.01 e in the median, and by about 0.3 e at most, in perchlorates, where our DFT code's match a calculation with all the electrons."}, "notes": ["Sites are numbered by element in the order of the structure's list, and are given only where an element's atoms differ by 0.05 e or more.", "A Bader charge is not an oxidation state: in a salt it's usually smaller, and in an alloy it also counts how the atoms share the space.", "Our own script averages the atoms' charges, and gives any maximum of the density on a bond between two like atoms of a non-metal or metalloid to those atoms.", "The remaining notes are on the crystal's structure and ground state.", "In a crystal of molecules, the gap in r²SCAN+rVV10 was typically 35 to 45% narrower than by G₀W₀ in our tests."], "values": {"mean_charges_e": {"C": 1.9, "H": 0.53, "O": -1.26, "N": -1.33}, "charges_of_unlike_sites_e": {"C1": 1.76, "C2": 2.04, "H1": 0.49, "H2": 0.51, "H3": 0.48, "H4": 0.67, "H5": 0.49}, "mean_basin_volumes_Å3": {"C": 4.0, "H": 2.5, "O": 15.5, "N": 16.4}}, "structure": {"cell": {"a": 4.958, "b": 12.353, "c": 6.581, "beta": 94.47}, "sites": [["C", "4e", 0.1265, 0.0279, 0.0505], ["C", "4e", 0.2245, 0.6309, 0.1265], ["H", "4e", 0.0615, 0.2286, 0.5153], ["H", "4e", 0.1113, 0.0879, 0.5504], ["H", "4e", 0.3197, 0.7085, 0.6711], ["H", "4e", 0.4571, 0.4986, 0.7268], ["H", "4e", 0.4596, 0.197, 0.2057], ["O", "4e", 0.1646, 0.1249, 0.031], ["O", "4e", 0.2862, 0.5384, 0.655], ["O", "4e", 0.2921, 0.5337, 0.1692], ["N", "4e", -0.0051, 0.6512, 0.0142], ["N", "4e", 0.3806, 0.714, 0.1941]], "relaxed_in": "r²SCAN+rVV10", "starting_structure": "a measured one from the Crystallography Open Database"}, "ground_state": {"method": "r²SCAN+rVV10", "program": "our DFT code", "energy_above_hull_meV_per_atom": 50, "magnetic_order": "none"}, "notes_on_the_results": {"notes": ["The remaining notes are on the crystal's structure and ground state.", "Its volume ends 6% smaller than in the measured structure from which it began. The calculation leaves out thermal and zero-point expansion."]}, "run_times": {"this_property": ["Our DFT code, r²SCAN+rVV10 single point with Bader charges (48 atoms, 96 k-points): 26 s on 16 vCPUs (Intel Xeon)."]}}